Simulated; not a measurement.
{"formula": "GaZrMoO6", "space_group": "P4_2nm", "property": "altermagnetism and spin splitting", "method": {"name": "r²SCAN+U (U = 2.7 eV on Mo)", "program": "dft", "known_error": "Its classing of a given order agreed with a second analysis for all 137 antiferromagnets in our tests, and r²SCAN overstated the largest splitting by 40% in the one metal that we set against photoemission (Yang et al., arXiv:2405.12575)."}, "notes": ["These values belong to the calculated collinear order, which may well not be the real one, and another order would have others.", "The remaining notes are on the crystal's structure and ground state.", "The gap in r²SCAN+U may be too narrow, but a U on Mo or W can also open a gap in a crystal that is really a metal.", "r²SCAN+U can choose the wrong magnetic order, or give one to a crystal that really has none.", "A U can give moments to a compound with one d electron that really has none, as it does the metal SrVO₃, and VO₂, whose ions really pair."], "caution": "Some of these results are doubtful; see the notes after them.", "structure": {"cell": {"a": 4.663, "c": 9.373}, "sites": [["Ga", "2a", 0, 0, 0], ["Zr", "2a", 0, 0, 0.3385], ["Mo", "2a", 0, 0, 0.6686], ["O", "4c", 0.1868, 0.1868, 0.833], ["O", "4c", 0.2026, 0.2026, 0.5049], ["O", "4c", 0.2088, 0.2088, 0.1598]], "relaxed_in": "r²SCAN+U (U = 2.7 eV on Mo)", "starting_structure": "a calculated one from the Alexandria database"}, "values": {"is_altermagnet": true, "largest_spin_moment_within_a_sphere_μB": 0.55, "wave_type": "d", "mean_splitting_in_the_top_1_eV_of_filled_states_eV": 0.029, "mean_splitting_in_the_bottom_1_eV_of_empty_states_eV": 0.046, "largest_splitting_in_those_filled_states_eV": 0.113, "is_clearly_below_other_sorts_of_order": false, "best_other_order_less_best_altermagnet_meV_per_magnetic_atom": 0.1}, "ground_state": {"method": "r²SCAN+U", "program": "dft", "energy_above_hull_meV_per_atom": 61, "magnetic_order": "antiferromagnetic"}, "notes_on_the_results": {"notes": ["In the calculated order, spins are parallel out to 4.66 Å, and opposed in all of the Mo–Mo pairs at 5.73 Å and in none at 6.59 Å. The real crystal's pattern can be another.", "It is an altermagnet, of d-wave type. No translation or inversion takes one spin's atoms to the other's, but a fourfold screw rotation does. So the two spins' bands are split, with a sign that changes across two surfaces through Γ. Of the orders that were searched, the best that isn't an altermagnet lies within 0.5 meV per Mo of it, which is too close to rank. That compares the best order of each sort on the structure and k-points of the search's rougher runs, and so leaves out what each gains by relaxing. An order that alternates from cell to cell is no altermagnet. For each of the 5 distinct ways to double the cell, the one that is most like this order was also run, with no atom moved from this order's own relaxed structure. The lowest of those, which alternates across the (111) planes, lies within 0.5 meV per Mo of it, which is too close to rank. The energy that is given for the best other order counts the lowest of the doubled cells too.", "The splittings leave out spin–orbit coupling, and are between each band and the same band of the other spin at its k-point. A mean splitting is over a mesh of 1,009 k-points that is skewed to keep off the planes where symmetry allows no splitting. The largest splitting found in the top 1 eV of the filled states is 0.11 eV, between −0.21 and −0.10 eV from the valence top, at a point near k = (0.24, 0.23, 0.03). Bands are paired in order of energy, which understates a splitting where they cross. Here k is in the reciprocal axes of the conventional cell."]}, "run_times": {"this_property": ["r²SCAN+U single point with band energies (18 atoms, 192 k-points, bands at 504 k-points, spin-polarised): 2.1 min on 16 vCPUs (AMD EPYC).", "r²SCAN+U single point (18 atoms, 128 k-points, spin-polarised): 41 s on 4 vCPUs (AMD EPYC).", "r²SCAN+U single point, 5 runs (36 atoms, 64 k-points, spin-polarised): 19 to 35 s each on 16 vCPUs (AMD EPYC), summing to 2.2 min.", "Together these used 72 vCPU-minutes."]}}